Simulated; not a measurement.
{"formula": "Cu3PSe4", "space_group": "I-42m", "property": "point defect", "of": {"defect": "As on Se's site"}, "method": {"name": "HSE06 supercell at one k-point, with the atoms held where r²SCAN left them after a search in PBEsol, and corrected for its size", "program": "VASP 6.6.1, with our DFT code for the band gap and the permittivities, our DFT code for the step to the valence-band top, and pydefect 0.10.1 for the correction", "known_error": "Only two deep acceptors' levels were checked, which were 0.06 and 0.13 eV deeper than measured. Any check of this hybrid's levels against measurement, here or in the notes, used r²SCAN's step from the supercell's highest filled level to the valence-band top. None was repeated with the hybrid's own step, which is used here. That step is calculated in our DFT code, and is taken to be the same in VASP."}, "notes": ["Charges from +1 to −1 were calculated, in a supercell of 48 atoms whose images lie 10.2 Å apart. There, at one mean-value k-point, away from Γ, VASP relaxed eight defect structures with PBEsol, and then, with r²SCAN, the best at each charge that the defect held. A relaxation stops, often at its first step in the second functional, once it is predicted to gain under 4 meV more in the first or 8 meV in the second, and that gain is counted. One that runs out of steps may have up to 50 meV left. The size correction (after Kumagai and Oba) uses a static permittivity of 14.1 to 14.2 by axis, from our DFT code's perturbation theory with r²SCAN. That functional gives this crystal a direct gap of only 0.28 eV, so the permittivity is a rough one, from a coarse k-mesh that avoids the points of high symmetry.", "Only the nearest neighbours are listed, so longer bonds may be left out.", "The remaining notes are on the crystal's structure and ground state.", "r²SCAN puts Cu's and Ag's filled d levels too high, so such a compound's gap is typically 0.6 to 1.1 eV too narrow, and can close."], "caution": "Some of these results are doubtful; see the notes after them.", "structure": {"cell": {"a": 5.497, "c": 10.826}, "sites": [["Cu", "2a", 0, 0, 0], ["Cu", "4d", 0, 0.5, 0.25], ["P", "2b", 0, 0, 0.5], ["Se", "8i", 0.239, 0.239, 0.3767]], "relaxed_in": "r²SCAN", "starting_structure": "a calculated one from the Open Quantum Materials Database"}, "values": {"host_band_gap_eV": 0.95, "stable_charges": [0, -1], "transition_levels": [{"charges": "0/-1", "above_valence_band_eV": null, "below_conduction_band_eV": null}]}, "ground_state": {"method": "r²SCAN", "program": "our DFT code", "energy_above_hull_meV_per_atom": 0, "magnetic_order": "none"}, "notes_on_the_results": {"notes": ["VASP then ran HSE06 on three of the defect's structures and on the perfect cell, with the atoms held. Those are the states that were stable in r²SCAN or might become so, and the hybrid hasn't tested any other charge. The valence-band top is the perfect cell's highest level, moved by HSE06's own step from its k-point to the true top, and the gap of 1.0 eV is HSE06's by our DFT code. The step from the perfect cell's highest filled level to the valence-band top is 0.19 eV, by two HSE06 runs in our DFT code on r²SCAN's structures: the perfect supercell at its one k-point, and the crystal's own cell on a k-mesh. Having only one k-point shifts that level, usually downwards through the exact exchange, and counting the step from it cancels that error.", "A carrier that is widely spread in r²SCAN isn't shown to be localised in the hybrid. In so small a cell its exchange with itself and the size correction then make its level too deep, so that isn't settled. In our tests such acceptors came out 0.15 to 0.35 eV deeper than measured.", "As the Fermi level rises through the gap, the defect's charge goes from 0 to −1. (0/−1) isn't settled, and came out 0.47 eV above the valence-band top and 0.48 eV below the conduction-band bottom. No positive state was found to be stable in the gap (though the crossing (+1/0) lies only 0.04 eV inside the valence band).", "Counting from the valence-band top, the study from r²SCAN's energies, in the same gap, has (0/−1) at 0.21 eV.", "At a charge of −1, it has 1 P at 2.25 Å and 3 Cu at 2.32 to 2.38 Å, where Se had 1 P at 2.29 Å and 3 Cu at 2.38 to 2.43 Å. At a charge of 0, with one unpaired electron and 47% of the atoms' spin on one As and two Cu, it has 1 P at 2.29 Å and 3 Cu at 2.34 Å, where Se had 1 P at 2.29 Å and 3 Cu at 2.38 to 2.43 Å.", "Another form of this crystal is 4 meV per atom lower, so this one may be unstable to a distortion that this supercell can't hold."]}, "run_times": {"this_property": ["Our DFT code, r²SCAN single point (8 atoms, 75 k-points): 7 s on 4 vCPUs (AMD EPYC).", "Our DFT code, HSE06 single point with band energies (8 atoms, 5×5×5 k-mesh, bands at 3 k-points): 78 s on 16 vCPUs (AMD EPYC).", "Our DFT code, HSE06 single point (8 atoms, 5×5×5 k-mesh): 36 s on 16 vCPUs (AMD EPYC).", "Our DFT code, r²SCAN single point with band energies (8 atoms, 147 k-points, bands at 4 k-points): 11 s on 4 vCPUs (AMD EPYC).", "Our DFT code, r²SCAN DFPT permittivity and Born charges with their ground state (8 atoms, 75 k-points): 13 min on 4 vCPUs (AMD EPYC).", "Our DFT code, r²SCAN DFPT Γ-point phonons with their ground state (8 atoms, 75 k-points): 15 min on 16 vCPUs (AMD EPYC).", "pydefect, finite-size charge corrections, 10 runs: 2 to 3 s each on 4 vCPUs, summing to 21 s.", "Our DFT code, HSE06 single point of the perfect supercell for the step to the valence-band top (48 atoms, 1 k-point): 25 s on 16 vCPUs (Intel Xeon).", "Our DFT code, HSE06 single point with band edges for the step to the valence-band top (8 atoms, 125 k-points): 32 s on 16 vCPUs (Intel Xeon).", "Its runs, timed or not, include those on the perfect crystal, and the semilocal search for the defect's structures."]}}